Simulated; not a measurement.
{"formula": "Sr2ZnSn2OS6", "space_group": "P-42_1m", "property": "relaxed structure and ground state", "method": {"name": "r²SCAN+rVV10", "program": "dft", "spin_orbit_shift_from": {"band gap": "r²SCAN+rVV10+SOC", "formation energy": "r²SCAN+rVV10+SOC"}, "in_general": "The crystal is relaxed with density functional theory in a plane-wave PAW code, using r²SCAN+rVV10, with spin. That is r²SCAN, a meta-GGA functional, with the nonlocal rVV10 term for dispersion forces. DFT starts from a learned potential's guess (PET-MAD or PET-OMat) where that lies near the starting structure, and from the starting structure too where the guess goes far. A few collinear magnetic orders are tried wherever a moment survives, and the relaxation keeps the starting symmetry unless such an order lowers it. All this is at 0 K, for perfectly ordered crystals, without zero-point energy, spin–orbit coupling or a Hubbard U."}, "values": {"volume_Å3_per_atom": 24.53, "density_g_per_cm3": 3.87, "formation_energy_eV_per_atom": -1.427, "cohesive_energy_eV_per_atom": 4.24, "band_gap_eV": 2.45, "least_direct_gap_eV": 2.49, "formation_energy_with_spin_orbit_eV_per_atom": -1.425, "band_gap_with_spin_orbit_eV": 2.46, "magnetic_order": "none"}, "structure": {"cell": {"a": 9.649, "c": 6.325}, "sites": [["Sr", "4e", 0.1563, 0.6563, 0.4906], ["Zn", "2a", 0, 0, 0], ["Sn", "4e", 0.3663, 0.8663, 0.9295], ["O", "2c", 0, 0.5, 0.2123], ["S", "4e", 0.3657, 0.8657, 0.2981], ["S", "8f", 0.0633, 0.1623, 0.2518]], "relaxed_in": "r²SCAN+rVV10", "starting_structure": "a measured one from the Crystallography Open Database", "before_relaxation": {"space_group": "P-42_1m", "cell": {"a": 9.664, "c": 6.33}, "sites": [["Sr", "4e", 0.1571, 0.6571, 0.4916], ["Zn", "2a", 0, 0, 0], ["Sn", "4e", 0.3664, 0.8664, 0.9294], ["O", "2c", 0, 0.5, 0.2106], ["S", "4e", 0.366, 0.866, 0.296], ["S", "8f", 0.0637, 0.1642, 0.2521]]}}, "measured": ["The calculation began from the structure of COD 1566786 (Cheng et al., Chemical Science, 2022, doi:10.1039/D2SC00099G)."], "notes_on_the_results": {"notes": ["Relaxed Sr₂ZnSn₂OS₆: space group P-42_1m, 24 atoms in the primitive cell, 24.53 Å³ per atom, 3.87 g/cm³", "Neighbours: Sr has 1 O at 2.77 Å and 7 S (3 at 3.11, 2 at 3.14 and 2 at 3.16 Å). Zn has 4 S at 2.32 Å [ZnS₄ tetrahedron, angles 93 to 118°]. Sn has 1 O at 2.03 Å and 3 S (1 at 2.33 and 2 at 2.38 Å) [SnOS₃ tetrahedron, angles 98 to 119°]. O has 2 Sn at 2.03 Å (128° apart) and 2 Sr at 2.77 Å. S1 has 1 Sn at 2.33 Å and 3 Sr at 3.11 Å. S2 has 1 Zn at 2.32 Å, 1 Sn at 2.38 Å (Zn–S–Sn 108°) and 2 Sr at 3.14 and 3.16 Å. The shortest Sn–Sn distance is 3.65 Å, Zn–Sn 3.79 Å and Sr–Sn 3.86 Å.", "Formation energy: −1.427 eV per atom, from fcc Sr (space group Fm-3m, ferromagnetic in r²SCAN+rVV10, unlike the real metal; the moments lower it by about 8 meV per atom), hcp Zn (space group P6_3/mmc), grey Sn (space group Fd-3m), O₂ molecules and orthorhombic S₈ (space group Fddd).", "Magnetism: no moments survive from a start with parallel spins.", "Band gap (r²SCAN+rVV10): 2.45 eV, indirect, from M to Γ. The least direct gap is 2.49 eV, at Γ.", "Band gap in r²SCAN+rVV10, with spin–orbit coupling: 2.46 eV, against 2.45 eV without it. With it the least direct gap is 2.47 eV.", "In r²SCAN+rVV10 the coupling raises the formation energy by 0.002 eV per atom, to −1.425."]}, "run_times": {"this_calculation": ["The learned potential PET-MAD, first guess at the structure, which DFT may not use (24 atoms): 14 s on 4 vCPUs (AMD EPYC).", "r²SCAN+rVV10 single point, 2 runs (24 atoms): 16 s (12 k-points) and 34 s (16 k-points, spin-polarised) on 4 vCPUs (AMD EPYC).", "r²SCAN+rVV10 single point (24 atoms, 72 k-points): 12 s on 16 vCPUs (AMD EPYC).", "r²SCAN+rVV10 relaxation (24 atoms, 16 k-points, 5 steps): 15 s on 16 vCPUs (Intel Xeon).", "r²SCAN+rVV10 single point with band energies, 2 runs (24 atoms, 16 k-points): 10 s (bands at 13 k-points) and 27 s (bands at 37 k-points) on 16 vCPUs.", "r²SCAN+rVV10+SOC single point with band energies (24 atoms, 12 k-points, bands at 10 k-points): 24 s on 16 vCPUs (AMD EPYC).", "Together these used 28 vCPU-minutes."]}}